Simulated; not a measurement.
{"formula": "LuBiO3", "space_group": "Pnma", "property": "elastic stiffness", "method": {"name": "r²SCAN, from the stresses under strains of about 1% with the atoms relaxed, at 0 K", "program": "dft", "known_error": "In our tests of r²SCAN on semiconductors and insulators without moments, the bulk modulus was typically 6% from the measured one (167 crystals), and the shear modulus 4%, mostly too high (57)."}, "notes": ["The constants are the independent ones, in Voigt's notation, with x along a and y in the plane of a and b.", "The first three moduli are a polycrystal's, as Hill's means of Reuss's and Voigt's bounds, and they give the sound speeds and the Debye temperature. The hydrostatic bulk modulus is a single crystal's, in the limit of zero pressure. The minimum conductivity is Cahill's estimate of what vibrations alone would carry in the same solid fully disordered, at high temperature, and isn't the crystal's.", "An elastically stable crystal can still have unstable vibrations.", "The values leave out spin–orbit coupling.", "The remaining notes are on the crystal's structure and ground state.", "With spin–orbit coupling a gap in r²SCAN is usually too narrow, so it needn't be nearer the real one than the gap without."], "values": {"bulk_modulus_GPa": 136, "shear_modulus_GPa": 65.7, "young_modulus_GPa": 170, "poisson_ratio": 0.29, "elastically_stable": true, "elastic_constants_GPa": {"C11": 235, "C12": 85.3, "C13": 95.2, "C22": 208, "C23": 101, "C33": 224, "C44": 76.9, "C55": 59.7, "C66": 65.3}, "density_g_per_cm3": 9.96, "hydrostatic_bulk_modulus_GPa": 136, "bulk_modulus_bounds_GPa": [136, 137], "shear_modulus_bounds_GPa": [65.3, 66.1], "universal_anisotropy_index": 0.06, "bulk_over_shear_modulus": 2.08, "young_moduli_along_x_y_z_GPa": [183, 154, 161], "linear_compressibilities_along_x_y_z_per_TPa": [2.36, 2.76, 2.21], "longitudinal_sound_speed_km_per_s": 4.74, "transverse_sound_speed_km_per_s": 2.57, "mean_sound_speed_km_per_s": 2.87, "debye_temperature_K": 351, "minimum_lattice_thermal_conductivity_W_per_m_K": 0.93}, "structure": {"cell": {"a": 6.122, "b": 8.282, "c": 5.683}, "sites": [["Lu", "4a", 0, 0, 0], ["Bi", "4c", 0.0333, 0.25, 0.4878], ["O", "4c", 0.4538, 0.25, 0.639], ["O", "8d", 0.1828, 0.5635, 0.669]], "relaxed_in": "r²SCAN", "starting_structure": "a calculated one from the Open Quantum Materials Database"}, "ground_state": {"method": "r²SCAN", "program": "dft", "energy_above_hull_meV_per_atom": 36, "magnetic_order": "none"}, "notes_on_the_results": {"notes": ["The remaining notes are on the crystal's structure and ground state.", "Without spin–orbit coupling, a wide gap in r²SCAN of an oxide of Bi is typically within about 10% of the measured edge of absorption."]}, "run_times": {"this_property": ["r²SCAN relaxation in a fixed cell for the elastic constants, 7 runs (20 atoms, 72 k-points): from 13 s (3 steps) to 28 s (5 steps) on 16 vCPUs (AMD EPYC), summing to 2.7 min."]}}